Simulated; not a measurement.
{"series": "the reactions of one bond (at Si115–O199, one of the stack's own Si–O bonds) in a stack of Si₄O₅N₂ on Si(001), by the reagent", "what_changes": "the reagent", "about": "These values are gathered from the members' own records, and the series may have further members that aren't given here. A pair of members is compared in the methods that have both. The methods disagree on it if two put it in opposite orders, each by more than any stated margin, and it's otherwise too close to tell if one is within that margin. Signs are counted likewise. A percentage is null where the mean size is within the margin. Agreement between methods doesn't show that they're right.", "quantities": [{"quantity": "the barrier from the start, in eV", "methods_and_checks": ["Plane-wave PAW DFT, with waves that fade out about a cutoff of 510 eV and end at 561, the one k-point (¼, ¼, ¼) and 0.01 eV of Gaussian smearing. A learned potential proposed each route, and r²SCAN and HSE06 each relaxed its ends and its elastic band, unless a member's note says otherwise. The other hybrids are single points on HSE06's path, and the other functionals on r²SCAN's. Each member has its own lowest route, so the partner atoms can differ, as well as what the series changes. A route has a start and an end. Each is this route's own local minimum, with the reactants or the products side by side, and their lowest form can lie well under it. Against 10 measured activation energies of H₂'s reaction with dangling bonds and of the H's loss, with zero-point terms, HSE06 was 0.35 eV off on average (16% of their size). That missed our marks, but beat predicting no change between like cases. The others' mean misses were: HISS 0.36 eV (17%), r²SCAN 0.39 eV (18%). At the Si and Ge of a channel, its barriers counted from H₂ in the gas were on average 0.33 eV too low (21%), and its energies to free an H atom 0.48 eV too high (18%). Some of the measured barriers count from H₂ dissolved in the oxide, which could move that first error by 0.1 eV (6%) either way. Those are all in Si, SiGe, SiC or SiO₂, and no other material's, passivant's or step's energy was checked."], "members": [{"member": "HF", "note": "The step is Si–O + HF → Si–F + H–O.", "HSE06": 0.42, "HISS": 0.43, "r²SCAN": 0.41, "r²SCAN+rVV10": 0.42, "RPBE": 0.4}, {"member": "H₂", "note": "The step is Si–O + H₂ → Si–H + H–O.", "HSE06": 1.16, "HISS": 1.25, "r²SCAN": 1.21, "r²SCAN+rVV10": 1.22, "RPBE": 1.08}], "agreement": {"margin": 0.05, "all methods": {"on_each_member's_sign": {"agree": 2, "disagree": 0}, "on_each_pair's_order": {"agree": 1, "disagree": 0}}, "HISS against HSE06": {"on_each_member's_sign": {"agree": 2, "disagree": 0}, "on_each_pair's_order": {"agree": 1, "disagree": 0}, "mean_difference": 0.05, "mean_absolute_difference_as_percent_of_the_mean_size": 6.3, "mean_absolute_difference_in_changes_between_members_as_percent_of_their_mean_size": 10.8}, "r²SCAN against HSE06": {"on_each_member's_sign": {"agree": 2, "disagree": 0}, "on_each_pair's_order": {"agree": 1, "disagree": 0}, "mean_difference": 0.02, "mean_absolute_difference_as_percent_of_the_mean_size": 3.8, "mean_absolute_difference_in_changes_between_members_as_percent_of_their_mean_size": 8.1}, "r²SCAN+rVV10 against HSE06": {"on_each_member's_sign": {"agree": 2, "disagree": 0}, "on_each_pair's_order": {"agree": 1, "disagree": 0}, "mean_difference": 0.03, "mean_absolute_difference_as_percent_of_the_mean_size": 3.8, "mean_absolute_difference_in_changes_between_members_as_percent_of_their_mean_size": 8.1}, "RPBE against HSE06": {"on_each_member's_sign": {"agree": 2, "disagree": 0}, "on_each_pair's_order": {"agree": 1, "disagree": 0}, "mean_difference": -0.05, "mean_absolute_difference_as_percent_of_the_mean_size": 6.3, "mean_absolute_difference_in_changes_between_members_as_percent_of_their_mean_size": 8.1}}}, {"quantity": "the reverse barrier, in eV", "methods_and_checks": ["Plane-wave PAW DFT, with waves that fade out about a cutoff of 510 eV and end at 561, the one k-point (¼, ¼, ¼) and 0.01 eV of Gaussian smearing. A learned potential proposed each route, and r²SCAN and HSE06 each relaxed its ends and its elastic band, unless a member's note says otherwise. The other hybrids are single points on HSE06's path, and the other functionals on r²SCAN's. Each member has its own lowest route, so the partner atoms can differ, as well as what the series changes. A route has a start and an end. Each is this route's own local minimum, with the reactants or the products side by side, and their lowest form can lie well under it. Against 10 measured activation energies of H₂'s reaction with dangling bonds and of the H's loss, with zero-point terms, HSE06 was 0.35 eV off on average (16% of their size). That missed our marks, but beat predicting no change between like cases. The others' mean misses were: HISS 0.36 eV (17%), r²SCAN 0.39 eV (18%). At the Si and Ge of a channel, its barriers counted from H₂ in the gas were on average 0.33 eV too low (21%), and its energies to free an H atom 0.48 eV too high (18%). Some of the measured barriers count from H₂ dissolved in the oxide, which could move that first error by 0.1 eV (6%) either way. Those are all in Si, SiGe, SiC or SiO₂, and no other material's, passivant's or step's energy was checked."], "members": [{"member": "HF", "note": "The step is Si–O + HF → Si–F + H–O.", "HSE06": 1.52, "HISS": 1.67, "r²SCAN": 1.43, "r²SCAN+rVV10": 1.4, "RPBE": 1.29}, {"member": "H₂", "note": "The step is Si–O + H₂ → Si–H + H–O.", "HSE06": 1.37, "HISS": 1.53, "r²SCAN": 1.24, "r²SCAN+rVV10": 1.22, "RPBE": 1.07}], "agreement": {"margin": 0.05, "all methods": {"on_each_member's_sign": {"agree": 2, "disagree": 0}, "on_each_pair's_order": {"agree": 1, "disagree": 0}}, "HISS against HSE06": {"on_each_member's_sign": {"agree": 2, "disagree": 0}, "on_each_pair's_order": {"agree": 1, "disagree": 0}, "mean_difference": 0.155, "mean_absolute_difference_as_percent_of_the_mean_size": 10.7, "mean_absolute_difference_in_changes_between_members_as_percent_of_their_mean_size": 6.7}, "r²SCAN against HSE06": {"on_each_member's_sign": {"agree": 2, "disagree": 0}, "on_each_pair's_order": {"agree": 1, "disagree": 0}, "mean_difference": -0.11, "mean_absolute_difference_as_percent_of_the_mean_size": 7.6, "mean_absolute_difference_in_changes_between_members_as_percent_of_their_mean_size": 26.7}, "r²SCAN+rVV10 against HSE06": {"on_each_member's_sign": {"agree": 2, "disagree": 0}, "on_each_pair's_order": {"agree": 1, "disagree": 0}, "mean_difference": -0.135, "mean_absolute_difference_as_percent_of_the_mean_size": 9.3, "mean_absolute_difference_in_changes_between_members_as_percent_of_their_mean_size": 20.0}, "RPBE against HSE06": {"on_each_member's_sign": {"agree": 2, "disagree": 0}, "on_each_pair's_order": {"agree": 1, "disagree": 0}, "mean_difference": -0.265, "mean_absolute_difference_as_percent_of_the_mean_size": 18.3, "mean_absolute_difference_in_changes_between_members_as_percent_of_their_mean_size": 46.7}}}, {"quantity": "the reaction energy, in eV", "methods_and_checks": ["Plane-wave PAW DFT, with waves that fade out about a cutoff of 510 eV and end at 561, the one k-point (¼, ¼, ¼) and 0.01 eV of Gaussian smearing. A learned potential proposed each route, and r²SCAN and HSE06 each relaxed its ends and its elastic band, unless a member's note says otherwise. The other hybrids are single points on HSE06's path, and the other functionals on r²SCAN's. Each member has its own lowest route, so the partner atoms can differ, as well as what the series changes. A route has a start and an end. Each is this route's own local minimum, with the reactants or the products side by side, and their lowest form can lie well under it. Against 10 measured activation energies of H₂'s reaction with dangling bonds and of the H's loss, with zero-point terms, HSE06 was 0.35 eV off on average (16% of their size). That missed our marks, but beat predicting no change between like cases. The others' mean misses were: HISS 0.36 eV (17%), r²SCAN 0.39 eV (18%). At the Si and Ge of a channel, its barriers counted from H₂ in the gas were on average 0.33 eV too low (21%), and its energies to free an H atom 0.48 eV too high (18%). Some of the measured barriers count from H₂ dissolved in the oxide, which could move that first error by 0.1 eV (6%) either way. Those are all in Si, SiGe, SiC or SiO₂, and no other material's, passivant's or step's energy was checked."], "members": [{"member": "HF", "note": "The step is Si–O + HF → Si–F + H–O.", "HSE06": -1.1, "HISS": -1.24, "r²SCAN": -1.01, "r²SCAN+rVV10": -0.98, "RPBE": -0.89}, {"member": "H₂", "note": "The step is Si–O + H₂ → Si–H + H–O.", "HSE06": -0.21, "HISS": -0.28, "r²SCAN": -0.03, "r²SCAN+rVV10": 0.0, "RPBE": 0.02}], "agreement": {"margin": 0.05, "all methods": {"on_each_member's_sign": {"agree": 1, "disagree": 0, "too_close_to_tell": 1}, "on_each_pair's_order": {"agree": 1, "disagree": 0}}, "HISS against HSE06": {"on_each_member's_sign": {"agree": 2, "disagree": 0}, "on_each_pair's_order": {"agree": 1, "disagree": 0}, "mean_difference": -0.105, "mean_absolute_difference_as_percent_of_the_mean_size": 16.0, "mean_absolute_difference_in_changes_between_members_as_percent_of_their_mean_size": 7.9}, "r²SCAN against HSE06": {"on_each_member's_sign": {"agree": 1, "disagree": 0, "too_close_to_tell": 1}, "on_each_pair's_order": {"agree": 1, "disagree": 0}, "mean_difference": 0.135, "mean_absolute_difference_as_percent_of_the_mean_size": 20.6, "mean_absolute_difference_in_changes_between_members_as_percent_of_their_mean_size": 10.1}, "r²SCAN+rVV10 against HSE06": {"on_each_member's_sign": {"agree": 1, "disagree": 0, "too_close_to_tell": 1}, "on_each_pair's_order": {"agree": 1, "disagree": 0}, "mean_difference": 0.165, "mean_absolute_difference_as_percent_of_the_mean_size": 25.2, "mean_absolute_difference_in_changes_between_members_as_percent_of_their_mean_size": 10.1}, "RPBE against HSE06": {"on_each_member's_sign": {"agree": 1, "disagree": 0, "too_close_to_tell": 1}, "on_each_pair's_order": {"agree": 1, "disagree": 0}, "mean_difference": 0.22, "mean_absolute_difference_as_percent_of_the_mean_size": 33.6, "mean_absolute_difference_in_changes_between_members_as_percent_of_their_mean_size": 2.2}}}, {"quantity": "the top's height over the separated reactants, with the site neutral, any molecule in the gas and any carrier at the band edge of Si, in eV", "methods_and_checks": ["Plane-wave PAW DFT, with waves that fade out about a cutoff of 510 eV and end at 561, the one k-point (¼, ¼, ¼) and 0.01 eV of Gaussian smearing. A learned potential proposed each route, and r²SCAN and HSE06 each relaxed its ends and its elastic band, unless a member's note says otherwise. The other hybrids are single points on HSE06's path, and the other functionals on r²SCAN's. Each member has its own lowest route, so the partner atoms can differ, as well as what the series changes. A route has a start and an end. Each is this route's own local minimum, with the reactants or the products side by side, and their lowest form can lie well under it. Against 10 measured activation energies of H₂'s reaction with dangling bonds and of the H's loss, with zero-point terms, HSE06 was 0.35 eV off on average (16% of their size). That missed our marks, but beat predicting no change between like cases. The others' mean misses were: HISS 0.36 eV (17%), r²SCAN 0.39 eV (18%). At the Si and Ge of a channel, its barriers counted from H₂ in the gas were on average 0.33 eV too low (21%), and its energies to free an H atom 0.48 eV too high (18%). Some of the measured barriers count from H₂ dissolved in the oxide, which could move that first error by 0.1 eV (6%) either way. Those are all in Si, SiGe, SiC or SiO₂, and no other material's, passivant's or step's energy was checked."], "members": [{"member": "HF", "note": "The step is Si–O + HF → Si–F + H–O.", "HSE06": 0.94, "HISS": 0.89, "r²SCAN": 0.71, "r²SCAN+rVV10": 0.55, "RPBE": 1.42}, {"member": "H₂", "note": "The step is Si–O + H₂ → Si–H + H–O.", "HSE06": 1.72, "HISS": 1.73, "r²SCAN": 1.71, "r²SCAN+rVV10": 1.62, "RPBE": 1.98}], "agreement": {"margin": 0.05, "all methods": {"on_each_member's_sign": {"agree": 2, "disagree": 0}, "on_each_pair's_order": {"agree": 1, "disagree": 0}}, "HISS against HSE06": {"on_each_member's_sign": {"agree": 2, "disagree": 0}, "on_each_pair's_order": {"agree": 1, "disagree": 0}, "mean_difference": -0.02, "mean_absolute_difference_as_percent_of_the_mean_size": 2.3, "mean_absolute_difference_in_changes_between_members_as_percent_of_their_mean_size": 7.7}, "r²SCAN against HSE06": {"on_each_member's_sign": {"agree": 2, "disagree": 0}, "on_each_pair's_order": {"agree": 1, "disagree": 0}, "mean_difference": -0.12, "mean_absolute_difference_as_percent_of_the_mean_size": 9.0, "mean_absolute_difference_in_changes_between_members_as_percent_of_their_mean_size": 28.2}, "r²SCAN+rVV10 against HSE06": {"on_each_member's_sign": {"agree": 2, "disagree": 0}, "on_each_pair's_order": {"agree": 1, "disagree": 0}, "mean_difference": -0.245, "mean_absolute_difference_as_percent_of_the_mean_size": 18.4, "mean_absolute_difference_in_changes_between_members_as_percent_of_their_mean_size": 37.2}, "RPBE against HSE06": {"on_each_member's_sign": {"agree": 2, "disagree": 0}, "on_each_pair's_order": {"agree": 1, "disagree": 0}, "mean_difference": 0.37, "mean_absolute_difference_as_percent_of_the_mean_size": 27.8, "mean_absolute_difference_in_changes_between_members_as_percent_of_their_mean_size": 28.2}}}]}